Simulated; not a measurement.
{"formula": "YbSe2", "space_group": "P4/nmm", "property": "optical response and colour of a metal", "method": {"name": "r²SCAN", "program": "dft", "known_error": "In our tests on 21 metals, its reflectance near 633 nm missed the measured one by 4 percentage points in the median, but by 19 to 28 in copper, TiN and AuAl₂, and in an earlier test by 38 in VN."}, "notes": ["The spectrum is that of independent particles, without local fields or spin–orbit coupling. The free electrons' damping isn't calculated, but taken as 0.1 eV. The transitions between bands are smeared by 0.1 eV, and their lifetimes, which would smooth peaks and dips, are left out.", "A reflectance is a flat surface's at normal incidence, and the colour is that of its mirror reflection in daylight. They and ε are means over polarisations. The film is free-standing and has that mean ε, and the sunlight is AM1.5G. The sphere is far smaller than the wavelength, and a value for a range is a mean over photon energy.", "The lowest plasmon is taken as the first energy at which ε₁ rises through zero with an ε₂ under 2, or under 5 if that zero is sharp. The strongest peak of energy loss can lie far higher.", "The remaining notes are on the crystal's structure and ground state.", "r²SCAN binds trivalent Yb too weakly, by about 0.6 eV for each Yb atom beyond its usual error, and divalent YbCl₂ by 0.4, in our tests against measurement. It also puts Yb's filled 4f levels too high, which narrows the gap of a compound of divalent Yb or closes it.", "r²SCAN can give a metal moments that are too large, or that the real one lacks, and can choose the wrong order."], "caution": "Some of these results are doubtful; see the notes after them.", "structure": {"origin_choice": 2, "cell": {"a": 3.977, "c": 8.625}, "sites": [["Yb", "2c", 0.25, 0.25, 0.2897], ["Se", "2a", 0.75, 0.25, 0], ["Se", "2c", 0.25, 0.25, 0.6331]], "relaxed_in": "r²SCAN", "starting_structure": "a calculated one from the Materials Project"}, "values": {"unscreened_plasma_energy_of_free_electrons_eV": 4.44, "least_unscreened_plasma_energy_over_polarisations_eV": 0.84, "polarisation_of_plasmon_and_onset": "across c", "lowest_plasmon_eV": 2.93, "interband_onset_eV": null, "width_of_clear_window_above_plasmon_eV": 0.0, "reflectance_percent": {"450 nm": 32, "550 nm": 57, "633 nm": 62, "650 nm": 63}, "permittivity_at_633_nm": {"ε1": -4.5, "ε2": 2.7}, "interband_ε2": {"0.5 eV": 49, "0.75 eV": 28, "1 eV": 12, "1.25 eV": 7.5, "1.5 eV": 5.1, "2 eV": 2.3, "3 eV": 1.4, "5 eV": 9.0}, "plasmonic_quality_−ε1/ε2_at_633_nm": 1.7, "colour_CIELAB": {"L*": 80, "a*": -5, "b*": 25, "C*": 26}, "sunlight_absorbed_by_an_opaque_piece_percent": 42, "daylight_through_a_10_nm_film_percent": 78, "width_of_hyperbolic_range_eV": 1.71, "absorption_of_a_small_sphere_in_water_um2_per_um3": {"400 to 700 nm": 38, "700 to 1350 nm": 3.6}, "mean_interband_ε2_from_800_to_2500_nm": 18}, "ground_state": {"method": "r²SCAN", "program": "dft", "energy_above_hull_meV_per_atom": 40, "magnetic_order": "ferromagnetic", "kind_of_order_is_decided_in_this_method": false}, "notes_on_the_results": {"notes": ["The free electrons' plasma energy is 4.44 eV (5.4 across c and 0.8 along c). The plasmon is given for light polarised across c, where the crystal conducts best. With the transitions between bands, the lowest plasmon lies at 2.93 eV, where that polarisation's ε₁ rises through zero and ε₂, with the free electrons' part, is 1.6. By axis, the lowest plasmons are: 2.93 eV across c and none under 8 eV (a zero at 0.20 eV is too damped) along c.", "Up to 8 eV, the mean ε₂ of the transitions between bands has a local peak of 11 at 5.6 eV. For light polarised across c, the ε₂ of the transitions between bands is already over 1 at 0.3 eV, the lowest energy that is looked at, so no onset is given. It is over 1 at the plasmon, so no clear window, in which it would stay under 1, opens there.", "At 633 nm, by axis, ε is −9.6 + 3.1i across c and 5.8 + 1.9i along c. Depending on the polarisation, it reflects 84% across c and 19% along c, a contrast of 66 points by the unrounded values.", "Between 0.5 and 5 eV, a small sphere of it in water absorbs with its most prominent peak at 2.49 eV, where its cross-section for each volume is 94 μm² per μm³ and ε is −3.3 + 1.9i for the polarisation that absorbs most. The sphere's plasmon needs ε₁ near −3.5 and a small ε₂.", "From 0.96 eV to 2.67 eV the crystal is hyperbolic: ε₁ is negative for one polarisation and positive for another, and in both larger in size than ε₂. The loss matters least at 2.01 eV, where ε is −8.8 + 2.9i across c and 5.9 + 1.8i along c. Its lower end is set by the positive ε₁, and just beyond it ε is 3.9 + 4.0i along c. Its upper end is set by the negative ε₁, and just beyond it ε is −1.6 + 1.7i across c.", "These are the figures of the magnetic order that is given, and can change much with that order. The plasma energy and colour can be far off if the moments are false. Correlation, which makes the electrons of a narrow f band heavier, is left out, so the real plasma energies are probably lower. Its magnetic order, with its orbitals, has less symmetry than the structure, and so adds to any difference between polarisations. Domains, or warmth, would average that part out. r²SCAN misplaces the f levels of Yb, so the transitions from or to them are unreliable.", "The remaining notes are on the crystal's structure and ground state.", "Learned potentials relaxed some other structures of this formula and put them higher, and DFT didn't calculate them, so one may still be lower.", "A distortion to a lower symmetry strains the crystal by up to 0.4%, which is averaged out in the structure that is given.", "With an open 4f shell on Yb, the crystal may really have a gap: in our tests r²SCAN left none in NaYbS₂, to which HSE06 gave 2.2 eV.", "Spin–orbit coupling takes the ground state's density of states at the Fermi level from 1.48 to 2.84 per eV per atom. So large a change may come from a sharp peak, and is then unreliable.", "Spin–orbit coupling takes the ground state's largest spin moment from 0.53 to 0.34 μB."]}, "run_times": {"this_property": ["r²SCAN single point with independent-particle optics (6 atoms, 648 k-points, 49 empty bands, spin-polarised): 96 min on 4 vCPUs (AMD EPYC)."]}}